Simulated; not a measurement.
{"formula": "Ga2SnTe", "space_group": "I-42d", "property": "Raman spectrum", "method": {"name": "harmonic modes at Γ, from force constants by displacements in r²SCAN+rVV10, and Born charges and Raman tensors by perturbation theory in r²SCAN, with Placzek's formula for a powder's areas at 532 nm and 300 K, off resonance", "program": "The DFT code, with our own scripts for the modes, their symmetries and their areas", "known_error": "In our tests on 40 insulators, half of 110 measured Raman lines were met within 1.4%, and nine in ten within 7%."}, "notes": ["Strongest means of largest area. Widths aren't calculated, and a narrow line may stand taller.", "Only a few kinds of bond are examined in naming a mode's motion, so it may also stretch others.", "Polar modes are given at their transverse frequencies, with only the Raman area that is scattered within about 15 cm⁻¹ of those. Their longitudinal and oblique waves scatter at other frequencies, and are left out of the lines, the total and the shares.", "Stability away from Γ wasn't calculated.", "The values leave out spin–orbit coupling.", "The remaining notes are on the crystal's structure and ground state.", "The ground state's two gaps alone don't show whether spin–orbit coupling has inverted the bands.", "With spin–orbit coupling a gap in r²SCAN+rVV10 is usually too narrow, unless the bands are inverted, so it needn't be nearer the real one than the gap without."], "caution": "Some of these results are doubtful; see the notes after them.", "values": {"lines_allowed_by_symmetry": 13, "strongest_line_cm-1": null, "strongest_line_percent_of_area": null, "strongest_line_efficiency_1e-9_per_cm_per_sr": null, "total_efficiency_1e-9_per_cm_per_sr": null, "lines": [{"frequency_cm-1": 48, "symmetry": "E", "area_percent_of_strongest": null, "kinetic_energy_and_motion": "Ga 45%, Te 28%, Sn 27%"}, {"frequency_cm-1": 69, "symmetry": "E", "area_percent_of_strongest": null, "kinetic_energy_and_motion": "Ga 49%, Sn 34%, Te 17%"}, {"frequency_cm-1": 73, "symmetry": "B2", "area_percent_of_strongest": null, "kinetic_energy_and_motion": "Ga 38%, Sn 34%, Te 29%"}, {"frequency_cm-1": 74, "symmetry": "B1", "area_percent_of_strongest": null, "kinetic_energy_and_motion": "Ga 40%, Sn 34%, Te 25%"}, {"frequency_cm-1": 123, "symmetry": "E", "area_percent_of_strongest": null, "kinetic_energy_and_motion": "Te 63%, Sn 34%"}, {"frequency_cm-1": 130, "symmetry": "B1", "area_percent_of_strongest": null, "kinetic_energy_and_motion": "Te 73%, Sn 19%; stretches Ga–Te"}, {"frequency_cm-1": 154, "symmetry": "B2", "area_percent_of_strongest": null, "kinetic_energy_and_motion": "Ga 61%, Te 38%; stretches Ga–Te"}, {"frequency_cm-1": 160, "symmetry": "E", "area_percent_of_strongest": null, "kinetic_energy_and_motion": "Te 51%, Ga 47%; stretches Ga–Te"}, {"frequency_cm-1": 169, "symmetry": "A1", "area_percent_of_strongest": null, "kinetic_energy_and_motion": "Ga 100%"}, {"frequency_cm-1": 201, "symmetry": "B1", "area_percent_of_strongest": null, "kinetic_energy_and_motion": "Ga 52%, Sn 47%"}, {"frequency_cm-1": 202, "symmetry": "E", "area_percent_of_strongest": null, "kinetic_energy_and_motion": "Ga 57%, Sn 35%"}, {"frequency_cm-1": 236, "symmetry": "E", "area_percent_of_strongest": null, "kinetic_energy_and_motion": "Ga 63%, Sn 37%"}, {"frequency_cm-1": 246, "symmetry": "B2", "area_percent_of_strongest": null, "kinetic_energy_and_motion": "Ga 65%, Sn 35%"}], "optical_modes_by_where_symmetry_allows_them": {"Raman": "A1 + 3B1", "Raman and infrared": "3B2 + 6E", "neither Raman nor infrared": "2A2"}, "mean_electronic_permittivity": 16.24}, "structure": {"cell": {"a": 6.16, "c": 12.425}, "sites": [["Ga", "8d", 0.2319, 0.25, 0.125], ["Sn", "4a", 0, 0, 0], ["Te", "4b", 0, 0, 0.5]], "relaxed_in": "r²SCAN+rVV10", "starting_structure": "a calculated one from the Alexandria database"}, "ground_state": {"method": "r²SCAN+rVV10", "program": "dft", "energy_above_hull_meV_per_atom": 41, "magnetic_order": "none"}, "notes_on_the_results": {"notes": ["In r²SCAN+rVV10 the least direct gap is only 0.38 eV, under our limit of 0.7 eV, below which a response of third order depends strongly on the gap, and may not be converged. So the lines' areas are unsettled, and nothing that rests on them counts as a value.", "Its lines under 50 cm⁻¹ aren't counted among the strongest, in the shares or in the efficiencies. They lie close to the laser's own line, and their areas go nearly as the inverse square of an unsure frequency. As calculated, and in percent of the strongest line above 50 cm⁻¹, the area is 15 at 48 cm⁻¹.", "By the unsettled areas, the line of largest area above 50 cm⁻¹, at 169 cm⁻¹ and of symmetry A1, has an efficiency of 39237 × 10⁻⁹ per cm and steradian, and 32% of the area of all the transverse lines above 50 cm⁻¹. Together, they have 123292 × 10⁻⁹ per cm and steradian.", "The line at 236 cm⁻¹ is 75% as strong as the strongest, so the calculation's error could make them change places.", "In the vibration at 169 cm⁻¹, with the largest move of an atom taken as 0.1 Å, the first-order changes of length include +0.05 Å for Ga–Sn (2.61 Å long) and −0.06 Å for Ga–Te (2.74 Å long).", "With a least direct gap of only 0.38 eV in r²SCAN+rVV10, the Raman strengths are rough, and in our test a gap of 1.2 eV gave ZnO the wrong strongest line. They grow fast as a gap narrows, so any error in the gap shows in them, and a laser of 2.33 eV that is near the real gap, or above it, gives other strengths, by resonance.", "The remaining notes are on the crystal's structure and ground state.", "In r²SCAN+rVV10, a gap as narrow as this crystal's is often half the real one, or less."]}, "run_times": {"this_property": ["r²SCAN+rVV10 finite-difference Γ-point phonons with their ground state (8 atoms, 144 k-points): 2.1 min on 4 vCPUs (Intel Xeon 6975P-C).", "r²SCAN DFPT permittivity and Born charges with their ground state (8 atoms, 144 k-points, further k-points of its own for the field's response): 2.6 min on 4 vCPUs (AMD EPYC 9R45).", "r²SCAN DFPT Raman tensors and χ⁽²⁾ with their ground state (8 atoms, 4×4×4 k-mesh, 9×9×9 k-mesh for the density and further k-points of its own for the field's response): 24 min on 16 vCPUs (AMD EPYC).", "Together these used 6.8 vCPU-hours."]}}